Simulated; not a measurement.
{"step": "Rh(CH3)(PF3)2* → Rh(PF3)2* + CH3*", "face": "Rh(111)", "about": "Part of a network of reactions for the thermal atomic layer deposition of Rh on itself. The slab was cut from the crystal at rev-vdW-DF2's lattice (a = 3.811 Å), and is 6.6 Å thick, with its lowest 50% of atoms held. In rev-vdW-DF2's tests of this slab with Cl, CO and an adatom, a finer k-mesh than the energies' moved an energy of adsorption by up to 0.01 eV (0.6%), a wider cell (where the site was the same) by 0.04 eV (2.1%), and more held layers by 0.06 eV (3.0%), where the percentages are of those energies' mean size. The clean slab has no moment in rev-vdW-DF2, but r²SCAN+rVV10 has a magnetic state that is 3 meV an atom lower, which isn't used.", "method": "Plane-wave PAW DFT in our DFT code. rev-vdW-DF2 made the structures and vibrations, from starts that learned potentials proposed, and r²SCAN+rVV10, optB88-vdW and RPBE are single points on those structures. optB88-vdW is close kin to rev-vdW-DF2, so their agreement shows little, and RPBE has no dispersion, so it binds large fragments too weakly. A star marks what is adsorbed. Each fragment is alone in its cell on a clean face, where a film that grows is crowded and rough. Energies are electronic, with no zero-point energy unless they say so. The slab is Rh100, with its lowest 50 atoms held, in a cell of 1.57 nm² by 25 Å, with a dipole correction. Its k-mesh is 2×2 shifted for structures and 3×3 for energies, which are extrapolated from a Gaussian smearing of 0.2 eV. Each energy had a search for lower electronic states. rev-vdW-DF2's also tested for a magnet, and the other methods have spin only where it found one. Wavenumbers are with the slab held still, so by the reduced mass the stretch of a bond to one of its atoms is too low, by up to about half where that atom is much the lighter. Reactants and products are each at their lowest found, and apart, from runs that aren't among those timed here. Atoms count as bonded within 1.22 times the sum of their covalent radii plus 0.1 Å, and hollows of different stacking aren't told apart.", "search": "The learned potential PET-MAD began 18 scans and 40 guesses with the bonds half made, and refined the lowest, which it also tried at 24 other places. Another learned potential climbed from 32 copies of the lowest tops. DFT tried 3 of the lowest paths, and a lower one may exist. Moves between sites and conformers are taken to be faster than the step. One calculator jumped between all these structures, which is the likely cause of any warning on its trajectory's energy.", "known_errors": ["Against 15 barriers of small molecules on Ru, Rh, Ir and NiAl, derived from measurements (three are those of functionals that match molecular beams, one of them RPBE), the mean absolute error was 0.41 eV (46% of the mean size) in rev-vdW-DF2, 0.50 (55%) in r²SCAN+rVV10, 0.35 (39%) in optB88-vdW and 0.16 (18%) in RPBE. On average rev-vdW-DF2 put the 7 from the gas 0.56 eV (77%) too low, the 5 splittings on the surface 0.29 eV (31%) too low and the 3 recombinations 0.28 eV (22%) too high. In rev-vdW-DF2, 29 differences between them of over 0.2 eV (0.87 on average) were 58% off, and 86% had the right sign. So rev-vdW-DF2 missed our pass mark (0.2 eV and 25%, with differences under 50% off and 85% right in sign). RPBE met it. Trends between faces are barely tested. No measured case had a halogen, a precursor or a large ligand, or was on Mo or a silicide.", "In all 26 whole reactions that were checked against tabulated enthalpies (of metal halides, carbonyls and RuO₄), all four methods put the way from the gaseous precursor to the film too far uphill, by a mean 1.6 to 1.9 eV a molecule (47% to 57% of the mean size). Their spread doesn't show this error, and how it's shared among the steps is unknown.", "A random 162 steps were searched again on PET-MAD alone, about three times as hard and from another seed. In rev-vdW-DF2 its top was over 0.1 eV lower (about 14% of a typical barrier) in 24, and that much higher in 11. Only 10 of the lower ones were converged saddles that lead to the products, and those were at most 0.5 eV lower.", "As a test of the program alone, VASP made r²SCAN+rVV10 single points on the same structures for 1099 steps of smaller fragments without spin. Its barriers differed from our DFT code's by a mean 0.004 eV (0.6% of their mean size), and by at most 0.03."], "outcome": "The top is a saddle that was converged on DFT's forces, with a negative curvature along its mode. DFT relaxations from its two sides gave the structures before and after it. Those could stop at 0.05 eV/Å, so either may be a shelf and no true minimum. It's the highest point of a path of several stages, not all of which DFT followed. This stage only stretches the bond past its limit, and the step then ends over a later saddle, 0.03 eV lower in rev-vdW-DF2.", "top_above_the_reactants_eV": {"rev-vdW-DF2": 0.21, "r²SCAN+rVV10": 0.23, "optB88-vdW": 0.23, "RPBE": 0.33, "range": "0.12 eV, 48% of their mean size (0.02 eV without RPBE)"}, "reaction_energy_eV": {"rev-vdW-DF2": -0.07, "r²SCAN+rVV10": -0.02, "optB88-vdW": 0.03, "RPBE": -0.09, "range": "0.12 eV, of values near zero (0.10 eV without RPBE)", "signs": "too near zero to tell"}, "rates": {"about": "By transition-state theory, at kT/h over the highest in free energy of the top and the two sides, with no tunnelling, diffusion or count of equivalent paths. Where two fragments meet, a constant is per site, and is to be multiplied by both coverages. The adsorbate's atoms vibrate harmonically on a rigid slab, with imaginary modes and those under 50 cm⁻¹ raised to that, which understates the entropy of what is loosely bound.", "°C": [200, 300, 400], "forward": {"rev-vdW-DF2_zero_point_change_to_the_top_eV": -0.06, "rev-vdW-DF2_prefactor_over_the_top_at_300_°C_per_s": "2.0e+12", "log10_rate_constant_per_s": {"rev-vdW-DF2": [10.7, 11.0, 11.2], "r²SCAN+rVV10": [10.5, 10.8, 11.0], "optB88-vdW": [10.4, 10.8, 11.0], "RPBE": [9.4, 9.9, 10.3], "range": [1.3, 1.1, 0.9], "range_without_RPBE": [0.3, 0.2, 0.2]}}, "backward": {"rev-vdW-DF2_zero_point_change_to_the_top_eV": 0.0, "rev-vdW-DF2_prefactor_over_the_top_at_300_°C_per_s": "4.0e+12", "log10_rate_constant_per_s": {"rev-vdW-DF2": [9.7, 10.2, 10.6], "r²SCAN+rVV10": [9.9, 10.4, 10.8], "optB88-vdW": [10.4, 10.8, 11.1], "RPBE": [8.1, 8.9, 9.5], "range": [2.3, 1.9, 1.6], "range_without_RPBE": [0.7, 0.6, 0.5]}}}, "in_rev-vdW-DF2": {"apart": {"Rh(CH3)(PF3)2*": "Rh to 3 Rh; P to 1 Rh", "Rh(PF3)2*": "Rh to 3 Rh", "CH3*": "C to 3 Rh"}, "along_the_path": {"before": {"eV_against_the_top_on_the_structures_mesh": -0.22, "parting_Rh1–C2_Å": 2.08, "bonded": "Rh to 3 Rh; P to 1 Rh"}, "top": {"eV_against_the_top_on_the_structures_mesh": 0.0, "parting_Rh1–C2_Å": 2.25, "bonded": "Rh to 4 Rh; C to 1 Rh; P to 1 Rh"}, "after": {"eV_against_the_top_on_the_structures_mesh": -0.06, "parting_Rh1–C2_Å": 2.78, "bonded": "Rh to 3 Rh; C to 1 Rh; P to 1 Rh"}}, "at_the_top": {"bonds_to_the_slab_Å": {"Rh1–Rh(s)": [2.46, 2.58, 2.88, 2.92], "C2–Rh(s)": [2.24], "P11–Rh(s)": [2.21]}, "own_bonds_Å": {"Rh1–C2": 2.25, "Rh1–P7": 2.18, "F6–P7": 1.58, "P7–F8": 1.58, "P7–F9": 1.58, "Rh1–P11": 2.54, "F10–P11": 1.63, "P11–F12": 1.6, "P11–F13": 1.59}, "bader_charge_e": -0.12, "bader_charges_e": {"Rh1": 0.08, "C2": -0.28, "F6": -0.8, "P7": 2.44, "F8": -0.8, "F9": -0.79, "F10": -0.8, "P11": 2.3, "F12": -0.79, "F13": -0.8}, "work_function_eV": {"clean": 5.42, "with_it": 5.47}, "d_band_centre_of_the_bonded_atoms_when_clean_eV": -1.77, "largest_move_of_a_slab_atom_Å": 0.31, "wavenumbers_cm-1": "194i 27 39 42 54 61 76 92 97 119 139 164 190 191 211 216 254 265 308 345 353 355 378 460 483 490 655 658 757 787 801 824 828 1144 1283 1358 2624 2792 3039", "structure_Å": "Rh1 0.00 0.00 2.03; C2 -2.14 0.55 2.41; H3 -3.12 0.06 2.18; H4 -1.72 -0.20 3.15; H5 -2.29 1.51 2.92; F6 2.28 2.07 3.20; P7 0.80 1.53 3.36; F8 0.06 2.93 3.38; F9 0.82 1.28 4.92; F10 2.85 -2.96 2.64; P11 1.85 -1.68 2.48; F12 0.75 -2.38 3.41; F13 2.66 -0.84 3.55; Rh(s) 1.90 -1.29 0.30; Rh(s) 0.65 1.13 -0.06; Rh(s) -0.80 -1.36 -0.02; Rh(s) -2.07 1.01 0.22"}}, "notes": ["Whatever has over nine atoms other than H is in a wider cell than the rest. Each energy is taken against its own cell's clean slab."], "run_times": ["a search for a fragment's poses with the learned potential PET-MAD (113 atoms): 1,550 s on 16 vCPUs (Intel Xeon).", "a search for a step's saddles with the learned potential PET-MAD (113 atoms): 2,242 s on 16 vCPUs (Intel Xeon).", "rev-vdW-DF2 search for a saddle and its ends in our DFT code, with the learned potential PET-MAD choosing the steps, 3 runs (113 atoms): 1,738 to 7,453 s each on 16 vCPUs (AMD EPYC, Intel Xeon).", "rev-vdW-DF2 relaxation of a slab in our DFT code (100 atoms): 59 s on 16 vCPUs (AMD EPYC).", "rev-vdW-DF2 single point on a slab in our DFT code, with a search for lower electronic states, 3 runs (100 to 113 atoms): 37 to 1,124 s each on 16 vCPUs (AMD EPYC).", "r²SCAN+rVV10 single point on a slab in our DFT code, with a search for lower electronic states, 2 runs (100 to 113 atoms): 352 to 617 s each on 16 vCPUs (AMD EPYC).", "optB88-vdW single point on a slab in our DFT code, with a search for lower electronic states, 2 runs (100 to 113 atoms): 75 to 141 s each on 16 vCPUs (AMD EPYC).", "RPBE single point on a slab in our DFT code, with a search for lower electronic states, 2 runs (100 to 113 atoms): 57 to 358 s each on 16 vCPUs (AMD EPYC, Intel Xeon).", "searches for saddles and their ends with a learned potential, and not DFT (113 atoms): 28 s on one shared H100.", "rev-vdW-DF2 force constants of an adsorbate by finite differences in our DFT code, 3 runs (113 atoms): 948 to 2,975 s each on 16 vCPUs (AMD EPYC, Intel Xeon)."]}